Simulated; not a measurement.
{"formula": "Ba2In2Sn3", "space_group": "C2/m", "property": "plasma frequency and Fermi velocity", "method": {"name": "r²SCAN", "program": "The DFT code and BoltzTraP2 26.3.1", "known_error": "In our tests on 28 metals, its plasma frequencies missed the measured ones by 13% in the median and were mostly too high, most of all in the magnets Fe and FeSn, at 1.7 and 2.6 times the measured."}, "notes": ["BoltzTraP2 interpolated the bands from 1842 irreducible k-points. The sums over the Fermi surface are at 300 K, without spin–orbit coupling. The plasma frequency is Drude's, unscreened. All electrons are taken to have one mean free path λ, which isn't calculated. Correlations that make electrons heavier are left out."], "structure": {"cell": {"a": 12.438, "b": 4.879, "c": 7.944, "beta": 109.17}, "sites": [["Ba", "4i", 0.3604, 0, 0.2151], ["In", "4i", 0.3376, 0, 0.7388], ["Sn", "2a", 0, 0, 0], ["Sn", "4i", 0.0976, 0, 0.4325]], "relaxed_in": "r²SCAN", "starting_structure": "a calculated one from the Alexandria database"}, "values": {"plasma_frequency_eV": 3.42, "rms_fermi_velocity_1e5_m_per_s": 6.25, "resistivity_times_mean_free_path_1e-16_ohm_m2": 28.9, "lowest_plasma_frequency_eV": 2.46, "highest_plasma_frequency_eV": 4.32, "resistivity_times_mean_free_path_along_best_axis_1e-16_ohm_m2": 19.4, "resistivity_times_mean_free_path_along_worst_axis_1e-16_ohm_m2": 45.2}, "ground_state": {"method": "r²SCAN", "program": "dft", "energy_above_hull_meV_per_atom": 77, "magnetic_order": "none"}, "notes_on_the_results": {"notes": ["The plasma frequency is 4.32 eV at 25° from the normal to the ab plane, 3.23 along b and 2.46 at 2° from [10−1], with a root mean square of 3.42. On their own k-mesh, these sums have 0.37 states per eV and atom at the Fermi level.", "The resistivity times λ is 19.4 × 10⁻¹⁶ Ω m² at 25° from [101], 33.1 along b and 45.2 along [10−1], with a harmonic mean of 28.9."]}, "run_times": {"this_property": ["r²SCAN single point with band energies, 7 runs (7 atoms, 240 k-points): from 11 s (bands at 262 k-points) to 41 s (bands at 1,842 k-points) on 16 vCPUs (AMD EPYC), summing to 2.3 min.", "BoltzTraP2, band interpolation and Boltzmann transport, 4 runs (7 atoms, 5 bands): from 5 s (109 irreducible k-points) to 14 s (1,842 irreducible k-points) on 4 vCPUs (Intel Xeon), summing to 31 s.", "Together these used 39 vCPU-minutes."]}}